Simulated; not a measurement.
{"formula": "PbCrO(BO3)", "space_group": "Pnma", "property": "refractive index and optical absorption", "method": {"name": "r²SCAN+U by independent particles, moved to HSE06's gap, without excitons, local fields, phonons or spin–orbit coupling", "program": "dft", "known_error": "We have no test on magnets, and in our tests on 54 other crystals with direct gaps over 1.2 eV, it missed the refractive index measured below the gap by 3% on average."}, "notes": ["In a magnet one shift for all transitions is crude, and those within an ion's own shell, which colour many such crystals, are missing. If p, d or f levels of Pb form a band edge, spin–orbit coupling mixes them, which can brighten a weak or forbidden transition, though not one that parity forbids, and can shrink the spread between polarisations.", "Spin–orbit coupling, which is left out, narrows the band gap by an estimated 0.19 eV, and may move the onsets by as much.", "The onsets share the error of HSE06's gap. In our tests on 44 magnetic insulators of 3d metals, HSE06 missed the measured gap, mostly an edge of absorption, by 0.7 eV on average, and was usually too wide.", "Coordinates of k are in the reciprocal axes of the conventional cell.", "The remaining notes are on the crystal's structure and ground state.", "In our tests on oxides, the gap in r²SCAN with a U missed measured ones by 0.5 eV on average, and was about as often too wide as too narrow.", "With spin–orbit coupling a gap in r²SCAN+U is usually too narrow, so it needn't be nearer the real one than the gap without.", "r²SCAN+U can choose the wrong magnetic order, or give one to a crystal that really has none."], "values": {"refractive_index_at_long_wavelengths": 2.09, "electronic_permittivity": 4.37, "refractive_index_at_589_nm": 2.15, "refractive_index_at_589_nm_by_polarisation": {"along a": 2.06, "along b": 2.22, "along c": 2.18}, "birefringence_at_long_wavelengths": 0.138, "birefringence_at_589_nm": 0.162, "abbe_number": 24, "onset_of_direct_absorption_at_1_per_μm_eV": 3.6, "onset_above_band_gap_eV": 0.2, "onset_of_direct_absorption_at_10_per_μm_eV": 4.77, "direct_absorption_at_589_nm_per_μm": 0, "efficiency_of_an_ideal_solar_cell_0.5_μm_thick_by_direct_absorption_percent": 0.8}, "structure": {"cell": {"a": 7.079, "b": 5.974, "c": 8.087}, "sites": [["Pb", "4c", 0.0698, 0.25, 0.3654], ["Cr", "4a", 0, 0, 0], ["B", "4c", 0.276, 0.25, 0.7652], ["O", "4c", 0.1688, 0.25, 0.9084], ["O", "4c", 0.3973, 0.25, 0.3772], ["O", "8d", 0.1695, 0.5501, 0.195]], "relaxed_in": "r²SCAN+U (U = 1 eV on Cr)", "starting_structure": "a measured one from the Crystallography Open Database"}, "ground_state": {"method": "r²SCAN+U", "program": "dft", "energy_above_hull_meV_per_atom": 0, "magnetic_order": "antiferromagnetic"}, "notes_on_the_results": {"notes": ["Every transition is moved up by 0.94 eV, which makes the least direct gap 3.58 eV, as in HSE06. The band gap in HSE06 is 3.40 eV, and without phonons nothing is absorbed between the two.", "The transition across r²SCAN+U's least direct gap, at a point near k = (0.04, 0.17, 0.21), is weak: its Kane energy 2|p|²/m is 0.12 eV, as a mean over polarisations (0.00 along a, 0.19 along b and 0.16 along c). The first transition at that point whose mean Kane energy is 1 eV or more lies 1.60 eV higher.", "Some polarisation reaches 1 per μm at 3.58 eV, and at 4.06 eV all of them do, a spread of 0.48 eV. By axis, it is first reached at 4.06 eV along a, 3.59 eV along b and 3.58 eV along c.", "Up to 11 eV, the mean ε₂, smoothed, has a peak of 7.0 at 7.3 eV."]}, "run_times": {"this_property": ["HSE06 single point with band energies (28 atoms, 24 k-points, bands at 6 k-points, spin-polarised): 1.7 min on 16 vCPUs (AMD EPYC).", "r²SCAN+U single point with independent-particle optics, 2 runs (28 atoms, 128 k-points, spin-polarised): 80 s (1 k-point for the optics, 63 empty bands) and 23 min (97 empty bands) on 16 vCPUs (AMD EPYC).", "Together these used 7.0 vCPU-hours."]}}